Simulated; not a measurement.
{"formula": "Zn8TeSe7", "space_group": "F-43m", "property": "electronic permittivity and Born charges", "method": {"name": "HSE06 perturbation theory, with the ions held, on the structure from r²SCAN", "program": "dft", "known_error": "In our tests of HSE06 on 19 crystals without moments, the electronic permittivity was typically 2% from the measured one, and at worst 35% too low."}, "notes": ["Those differ slightly, which adds to the error of any difference between the runs, and can by itself fail a check.", "The indices and the reflectance, at normal incidence, hold well below the gap and above the vibrations, and the polarisability is by Clausius and Mossotti's relation.", "Tensors have x along a and y in the plane of a and b, and a Born tensor is that of the atom at its site's listed position, with a row for each direction of the field. An element's sites are numbered in the structure's order.", "The structure's stability wasn't tested in HSE06.", "The values leave out spin–orbit coupling.", "The remaining notes are on the crystal's structure and ground state.", "The gap in r²SCAN is typically 20 to 30% too narrow, by our tests.", "With spin–orbit coupling a gap in r²SCAN is usually too narrow, so it needn't be nearer the real one than the gap without."], "structure": {"cell": {"a": 11.449}, "sites": [["Zn", "16e", 0.1299, 0.1299, 0.1299], ["Zn", "16e", 0.6247, 0.6247, 0.6247], ["Te", "4a", 0, 0, 0], ["Se", "4b", 0.5, 0.5, 0.5], ["Se", "24g", 0.5005, 0.25, 0.25]], "relaxed_in": "r²SCAN", "starting_structure": "an ordered model of a disordered alloy, made by putting other elements into a structure from the Materials Project or the Crystallography Open Database and relaxing it with the learned potential PET-OMat"}, "values": {"electronic_permittivity": 6.24, "refractive_index": 2.5, "principal_refractive_indices": [2.498, 2.498, 2.498], "birefringence": 0.0, "reflectance_below_the_gap": 0.183, "electronic_polarisability_Å3_per_formula_unit": 57.0, "electronic_permittivity_tensor": [[6.24, 0, 0], [0, 6.24, 0], [0, 0, 6.24]], "born_charges_e": [{"site": "Zn1", "mean": 2.01, "tensor": [[2.01, -0.02, -0.02], [-0.02, 2.01, -0.02], [-0.02, -0.02, 2.01]]}, {"site": "Zn2", "mean": 2.1}, {"site": "Te", "mean": -1.73}, {"site": "Se1", "mean": -2.08}, {"site": "Se2", "mean": -2.11, "tensor": [[-2.17, 0, 0], [0, -2.07, 0.01], [0, 0.01, -2.07]]}]}, "ground_state": {"method": "r²SCAN", "program": "dft", "energy_above_hull_meV_per_atom": 13, "magnetic_order": "none"}, "run_times": {"this_property": ["HSE06 single point (16 atoms, 16 k-points): 22 s on 16 vCPUs (AMD EPYC).", "HSE06 DFPT permittivity and Born charges with their ground state, 2 runs (16 atoms, 2×2×2 k-mesh for the exact exchange in that response): 14 min (4×4×4 k-mesh, 8×8×8 k-mesh for the field's response in a reduced basis) and 19 min (16 k-points, 16-point k-mesh for the field's response in a reduced basis) on 32 vCPUs (AMD EPYC).", "r²SCAN DFPT permittivity and Born charges with their ground state (16 atoms, 16 k-points): 2.0 min on 4 vCPUs (AMD EPYC).", "r²SCAN DFPT permittivity and Born charges with their ground state (16 atoms, 4×4×4 k-mesh, 4×4×4 k-mesh for the density and further k-points of its own for the field's response): 33 s on 16 vCPUs (AMD EPYC).", "Together these used 18 vCPU-hours."]}}